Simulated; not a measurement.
{"material": "amorphous Ta₇₃Y₂₇ oxide", "family": "amorphous high-κ oxides", "design": {"base": "Ta", "second": "Y", "second_percent": 27, "third": null, "third_percent": 0, "fourth": null, "fourth_percent": 0, "nitrogen": 0}, "nominal_atomic_percent": {"O": 69.04, "Ta": 22.6, "Y": 8.36}, "method": "One cell of this glass, which learned potentials quenched from the melt and DFT then relaxed. One cell's values scatter about the glass's. Springs kept the hot anions from pairing. So fast a quench leaves more disorder than a real glass has, and the composition may really crystallise or unmix. VASP then calculated the cells in r²SCAN+rVV10 at one k-point, without spin. A cell counts as relaxed if no force is over 0.15 eV/Å. A learned potential proposes how the ions follow a strain or a field, and directions in which it slides are pinned. That can leave one cell's modulus a fifth too high. The moduli are Voigt's averages, an upper bound. Neighbours are counted within 1.32 times the cation's usual distance to its three nearest anions, and their means are over the cations. The mean bond length averages each kind of bond's median. The formation energy is from the elements' crystals and molecules, whose runs had their own cutoff and k-meshes, with no correction. The electrons' responses are plain r²SCAN's. The spectrum is of independent electrons on a finer mesh, with the empty bands raised by HSE06's shift. Tauc's line is fitted where α is 30,000 to 200,000 per cm, and no gap is given where it ends well below the cells' lowest transitions. The index is at 633 nm, from ε∞ in a finite field, with that spectrum's dispersion.", "check_against_measurements": {"summary": "Against measurements on dense films and bulk glasses of oxides and oxynitrides, this method's mean error, and its root-mean-square error in a change, were: density 1% low and 5% (45 cases); Young's modulus 18% low and 21% (29 cases); index 1% high and 3% (34 cases); dielectric constant κ 3% low and 37% (76 cases); Tauc gap 13% low and 23% (31 cases, and 1 with no value). Over amorphous materials of all sorts, they were 1% high and 2% for 50 bond lengths, and 1% high and 13% for 53 coordination numbers. No formation energy or thermal conductivity was compared.", "properties": {"density": {"bar": "met", "least_change_taken_as_resolved": "12%"}, "Young's modulus": {"bar": "missed, with an error in a change of 21% (23% among films), against a bar of 11% and 64% for predicting no change", "least_change_taken_as_resolved": "26%"}, "refractive index": {"bar": "missed, with an error in a change of 4.1% among films, against a bar of 3.5% and 19% for predicting no change", "least_change_taken_as_resolved": "7%"}, "dielectric constant κ": {"bar": "missed, with an error in a change of 37% (45% among films), against a bar of 15% and 90% for predicting no change", "least_change_taken_as_resolved": "57%"}, "Tauc gap": {"bar": "missed, with an error in a change of 23%, against a bar of 9% and 39% for predicting no change", "least_change_taken_as_resolved": "26%"}, "mean bond length": {"bar": "missed, with an error in a change of 2.7% among films, against a bar of 2% and 22% for predicting no change", "least_change_taken_as_resolved": "4%"}, "mean coordination number": {"bar": "missed, with an error in a change of 13% (15% among films), against a bar of 10% and 69% for predicting no change", "least_change_taken_as_resolved": "17%"}}}, "atoms_in_the_cell": {"O": 67, "Ta": 22, "Y": 8}, "density_g_per_cm3": 7.466, "youngs_modulus_gpa": 94.186, "mean_coordination": 6.133, "mean_bond_length_angstrom": 2.084, "formation_energy_ev_per_atom": -3.258, "static_dielectric_constant": 19.211, "refractive_index": 2.11, "tauc_gap_ev": 4.883, "bulk_modulus_gpa": 80.333, "shear_modulus_gpa": 36.098, "electronic_dielectric_constant": 4.283, "hse06_gap_between_levels_at_gamma_ev": 4.724, "failures": [], "structure_from_the_learned_potential": {"cubic_cell_side_angstrom": 10.938, "positions_angstrom": {"O": [[1.033, 10.358, 5.887], [6.197, 3.236, 9.039], [0.781, 4.306, 8.303], [6.149, 9.032, 7.02], [4.411, 4.601, 2.45], [5.54, 0.922, 5.154], [7.04, 6.628, 3.336], [1.246, 4.273, 5.445], [0.359, 9.777, 8.676], [3.874, 2.146, 0.217], [3.214, 10.636, 3.917], [5.733, 4.415, 6.754], [9.35, 8.529, 10.421], [1.985, 7.811, 4.348], [4.805, 7.743, 3.674], [2.964, 4.6, 10.883], [0.945, 5.237, 2.997], [6.586, 8.283, 9.364], [7.941, 1.04, 3.134], [1.487, 7.587, 1.749], [8.203, 8.997, 1.952], [5.791, 0.302, 10.494], [10.454, 8.883, 3.487], [1.304, 6.793, 6.992], [5.333, 9.725, 1.922], [0.159, 3.023, 10.35], [8.83, 8.532, 7.688], [4.003, 6.392, 5.938], [2.436, 2.548, 3.701], [10.559, 6.497, 4.975], [6.476, 3.012, 1.094], [4.618, 3.204, 4.99], [3.337, 1.404, 6.157], [7.512, 6.425, 6.0], [7.256, 9.459, 4.23], [3.877, 7.276, 0.825], [9.55, 4.309, 5.944], [5.27, 0.577, 7.679], [4.882, 1.488, 2.499], [0.633, 2.491, 1.968], [3.818, 3.354, 8.062], [10.218, 0.15, 1.977], [9.683, 5.706, 8.111], [9.311, 10.774, 5.025], [9.641, 6.711, 2.242], [1.896, 7.418, 9.883], [6.669, 7.381, 0.845], [1.189, 0.72, 10.664], [4.29, 6.477, 8.883], [7.137, 2.206, 6.642], [3.201, 9.205, 6.991], [9.382, 0.419, 7.457], [5.452, 5.203, 10.642], [1.02, 1.416, 7.484], [0.329, 5.547, 0.074], [7.489, 10.67, 8.775], [9.451, 0.436, 10.268], [8.768, 5.722, 10.694], [8.895, 2.421, 0.866], [6.822, 5.926, 8.482], [9.544, 3.676, 3.145], [7.039, 3.967, 3.758], [2.959, 0.306, 8.865], [4.326, 9.061, 9.838], [10.84, 2.082, 4.836], [2.985, 10.379, 1.031], [8.872, 3.364, 9.135]], "Ta": [[4.71, 3.834, 0.852], [2.01, 6.283, 0.318], [5.173, 7.278, 10.386], [10.177, 4.649, 9.648], [4.575, 0.379, 1.012], [5.096, 4.714, 8.575], [5.235, 2.403, 6.614], [9.503, 9.954, 8.98], [2.455, 0.09, 7.087], [2.68, 7.598, 6.102], [0.326, 7.112, 3.328], [6.444, 8.367, 2.939], [10.704, 1.5, 0.611], [8.607, 7.31, 0.684], [10.685, 0.751, 6.116], [5.692, 10.072, 8.804], [3.905, 1.389, 4.142], [9.117, 10.201, 3.169], [0.743, 3.401, 3.634], [7.943, 2.785, 2.548], [7.282, 7.533, 7.493], [0.189, 5.172, 6.652]], "Y": [[7.297, 10.916, 6.096], [5.282, 5.334, 4.386], [8.682, 5.489, 4.2], [3.228, 8.802, 2.657], [7.927, 4.234, 7.363], [2.104, 2.522, 9.434], [7.577, 1.846, 10.099], [2.051, 9.629, 10.085]]}}, "structure_relaxed_by_dft": {"cubic_cell_side_angstrom": 10.863, "positions_angstrom": {"O": [[1.356, 10.161, 6.004], [5.752, 3.3, 9.543], [0.754, 4.251, 8.269], [6.049, 9.026, 6.787], [4.364, 4.62, 2.259], [5.589, 1.09, 4.996], [7.084, 6.602, 3.06], [1.246, 4.129, 5.449], [0.208, 9.656, 8.608], [3.754, 2.113, 0.25], [3.314, 10.494, 3.976], [5.595, 4.394, 6.855], [9.238, 8.418, 10.328], [2.075, 7.727, 4.369], [4.855, 7.695, 3.647], [3.104, 4.566, 10.408], [1.056, 5.135, 3.052], [6.364, 8.326, 9.119], [8.054, 1.048, 3.437], [1.496, 7.445, 1.711], [8.279, 8.933, 1.985], [5.695, 0.358, 10.249], [10.538, 8.793, 3.495], [1.417, 6.694, 6.964], [5.275, 9.616, 1.8], [10.852, 2.905, 10.198], [8.647, 8.477, 7.578], [4.088, 6.436, 5.922], [2.493, 2.509, 3.468], [10.546, 6.427, 5.002], [6.467, 3.004, 1.248], [4.582, 3.329, 4.809], [3.218, 1.574, 5.9], [7.345, 6.348, 5.846], [7.258, 9.44, 4.171], [3.804, 7.208, 0.847], [9.471, 4.261, 5.896], [4.894, 0.526, 7.338], [4.917, 1.276, 2.33], [0.586, 2.478, 1.892], [3.732, 3.279, 7.926], [10.188, 0.127, 2.031], [9.61, 5.688, 8.051], [9.419, 10.457, 5.182], [9.69, 6.639, 2.28], [1.771, 7.339, 9.775], [6.667, 7.546, 0.745], [1.081, 0.66, 10.51], [4.185, 6.561, 8.839], [6.909, 2.221, 6.879], [3.385, 9.113, 7.269], [9.391, 0.517, 7.469], [5.463, 5.392, 10.665], [1.224, 1.322, 7.517], [0.416, 5.333, 0.111], [7.248, 10.687, 8.464], [9.194, 0.353, 10.253], [8.73, 5.643, 10.72], [8.769, 2.324, 0.94], [6.665, 5.92, 8.406], [9.55, 3.629, 3.198], [7.037, 3.977, 3.805], [3.085, 0.285, 8.963], [4.263, 9.138, 10.011], [0.076, 1.856, 4.843], [2.786, 10.276, 1.085], [8.616, 3.431, 9.084]], "Ta": [[4.805, 3.769, 0.714], [2.061, 6.184, 0.233], [5.134, 7.316, 10.354], [10.048, 4.608, 9.596], [4.403, 0.295, 0.808], [4.885, 4.746, 8.65], [5.027, 2.523, 6.462], [9.293, 9.888, 8.874], [2.788, 0.165, 7.081], [2.764, 7.622, 6.158], [0.451, 7.006, 3.342], [6.426, 8.386, 2.841], [10.558, 1.429, 0.613], [8.588, 7.265, 0.757], [10.813, 0.575, 6.18], [5.434, 10.035, 8.63], [3.951, 1.358, 3.983], [9.163, 10.075, 3.28], [0.794, 3.299, 3.623], [7.947, 2.726, 2.664], [7.084, 7.511, 7.327], [0.2, 5.122, 6.607]], "Y": [[7.284, 0.098, 6.044], [5.257, 5.391, 4.205], [8.659, 5.51, 4.145], [3.206, 8.722, 2.637], [7.812, 4.275, 7.246], [2.047, 2.517, 9.38], [7.443, 1.86, 10.023], [1.918, 9.539, 9.999]]}}, "run_times": ["melt and quench on the learned potential PET-MAD-S 1.6 (with VASP's single points, to correct its pressure), 6 runs (97 to 103 atoms): 7,877 to 10,330 s each on 4 vCPUs (AMD EPYC).", "r²SCAN+rVV10 relaxation in VASP, 6 runs (97 to 103 atoms): 446 to 1,609 s each on 16 vCPUs (AMD EPYC, Intel Xeon).", "r²SCAN response to a field in VASP, 4 runs (97 to 103 atoms): 1,902 to 3,123 s each on 16 vCPUs (AMD EPYC).", "r²SCAN+rVV10 force constants in VASP, 4 runs (97 to 103 atoms): 515 to 903 s each on 16 vCPUs (AMD EPYC).", "r²SCAN+rVV10 elastic constants in VASP, 5 runs (97 to 103 atoms): 842 to 2,065 s each on 16 vCPUs (AMD EPYC, Intel Xeon).", "HSE06 levels in VASP, 4 runs (97 to 103 atoms): 240 to 441 s each on 16 vCPUs (AMD EPYC, Intel Xeon).", "r²SCAN optical spectrum in VASP, 4 runs (97 to 103 atoms): 572 to 1,312 s each on 16 vCPUs (AMD EPYC, Intel Xeon).", "r²SCAN+rVV10 elastic constants in VASP, with no result: 1,283 s on 16 vCPUs (AMD EPYC)."]}